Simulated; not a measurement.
{"step": "RhO(CH2CHCH2)* → Rh(CH2CHCH2)* + O*", "face": "Rh(111)", "about": "Part of a network of reactions for the thermal atomic layer deposition of Rh on itself. The slab was cut from the crystal at rev-vdW-DF2's lattice (a = 3.811 Å), and is 6.6 Å thick, with its lowest 50% of atoms held. In rev-vdW-DF2's tests of this slab with Cl, CO and an adatom, a finer k-mesh than the energies' moved an energy of adsorption by up to 0.01 eV (0.6%), a wider cell (where the site was the same) by 0.04 eV (2.1%), and more held layers by 0.06 eV (3.0%), where the percentages are of those energies' mean size. The clean slab has no moment in rev-vdW-DF2, but r²SCAN+rVV10 has a magnetic state that is 3 meV an atom lower, which isn't used.", "method": "Plane-wave PAW DFT in our DFT code. rev-vdW-DF2 made the structures and vibrations, from starts that learned potentials proposed, and r²SCAN+rVV10, optB88-vdW and RPBE are single points on those structures. optB88-vdW is close kin to rev-vdW-DF2, so their agreement shows little, and RPBE has no dispersion, so it binds large fragments too weakly. A star marks what is adsorbed. Each fragment is alone in its cell on a clean face, where a film that grows is crowded and rough. Energies are electronic, with no zero-point energy unless they say so. The slab is Rh64, with its lowest 32 atoms held, in a cell of 1.01 nm² by 25 Å, with a dipole correction. Its k-mesh is 2×2 shifted for structures and 3×3 shifted for energies, which are extrapolated from a Gaussian smearing of 0.2 eV. Each energy had a search for lower electronic states. rev-vdW-DF2's also tested for a magnet, and the other methods have spin only where it found one. Wavenumbers are with the slab held still, so by the reduced mass the stretch of a bond to one of its atoms is too low, by up to about half where that atom is much the lighter. Reactants and products are each at their lowest found, and apart, from runs that aren't among those timed here. Atoms count as bonded within 1.22 times the sum of their covalent radii plus 0.1 Å, and hollows of different stacking aren't told apart.", "search": "The learned potential PET-MAD began 18 scans and 40 guesses with the bonds half made, and refined the lowest, which it also tried at 24 other places. Another learned potential climbed from 32 copies of the lowest tops. DFT tried 4 of the lowest paths, and a lower one may exist. Moves between sites and conformers are taken to be faster than the step. One calculator jumped between all these structures, which is the likely cause of any warning on its trajectory's energy.", "known_errors": ["Against 15 barriers of small molecules on Ru, Rh, Ir and NiAl, derived from measurements (three are those of functionals that match molecular beams, one of them RPBE), the mean absolute error was 0.41 eV (46% of the mean size) in rev-vdW-DF2, 0.50 (55%) in r²SCAN+rVV10, 0.35 (39%) in optB88-vdW and 0.16 (18%) in RPBE. On average rev-vdW-DF2 put the 7 from the gas 0.56 eV (77%) too low, the 5 splittings on the surface 0.29 eV (31%) too low and the 3 recombinations 0.28 eV (22%) too high. In rev-vdW-DF2, 29 differences between them of over 0.2 eV (0.87 on average) were 58% off, and 86% had the right sign. So rev-vdW-DF2 missed our pass mark (0.2 eV and 25%, with differences under 50% off and 85% right in sign). RPBE met it. Trends between faces are barely tested. No measured case had a halogen, a precursor or a large ligand, or was on Mo or a silicide.", "In all 26 whole reactions that were checked against tabulated enthalpies (of metal halides, carbonyls and RuO₄), all four methods put the way from the gaseous precursor to the film too far uphill, by a mean 1.6 to 1.9 eV a molecule (47% to 57% of the mean size). Their spread doesn't show this error, and how it's shared among the steps is unknown.", "A random 162 steps were searched again on PET-MAD alone, about three times as hard and from another seed. In rev-vdW-DF2 its top was over 0.1 eV lower (about 14% of a typical barrier) in 24, and that much higher in 11. Only 10 of the lower ones were converged saddles that lead to the products, and those were at most 0.5 eV lower.", "As a test of the program alone, VASP made r²SCAN+rVV10 single points on the same structures for 1099 steps of smaller fragments without spin. Its barriers differed from our DFT code's by a mean 0.004 eV (0.6% of their mean size), and by at most 0.03."], "outcome": "The top is a saddle that was converged on DFT's forces, with a negative curvature along its mode. DFT relaxations from its two sides gave the structures before and after it. Those could stop at 0.05 eV/Å, so either may be a shelf and no true minimum.", "top_above_the_reactants_eV": {"rev-vdW-DF2": 0.15, "r²SCAN+rVV10": 0.15, "optB88-vdW": 0.15, "RPBE": 0.09, "range": "0.06 eV, 44% of their mean size (0.00 eV without RPBE)"}, "reaction_energy_eV": {"rev-vdW-DF2": -0.05, "r²SCAN+rVV10": -0.02, "optB88-vdW": -0.04, "RPBE": -0.14, "range": "0.12 eV, of values near zero (0.03 eV without RPBE)", "signs": "too near zero to tell"}, "rates": {"about": "By transition-state theory, at kT/h over the highest in free energy of the top and the two sides, with no tunnelling, diffusion or count of equivalent paths. Where two fragments meet, a constant is per site, and is to be multiplied by both coverages. The adsorbate's atoms vibrate harmonically on a rigid slab, with imaginary modes and those under 50 cm⁻¹ raised to that, which understates the entropy of what is loosely bound.", "°C": [200, 300, 400], "forward": {"rev-vdW-DF2_zero_point_change_to_the_top_eV": -0.01, "rev-vdW-DF2_prefactor_over_the_top_at_300_°C_per_s": "3.7e+12", "log10_rate_constant_per_s": {"rev-vdW-DF2": [11.1, 11.4, 11.6], "r²SCAN+rVV10": [11.1, 11.4, 11.6], "optB88-vdW": [11.1, 11.4, 11.6], "RPBE": [11.8, 11.9, 12.0], "range": [0.7, 0.5, 0.4], "range_without_RPBE": [0.0, 0.0, 0.0]}}, "backward": {"rev-vdW-DF2_zero_point_change_to_the_top_eV": -0.02, "rev-vdW-DF2_prefactor_over_the_top_at_300_°C_per_s": "2.7e+12", "log10_rate_constant_per_s": {"rev-vdW-DF2": [10.5, 10.9, 11.1], "r²SCAN+rVV10": [10.8, 11.1, 11.3], "optB88-vdW": [10.6, 11.0, 11.2], "RPBE": [10.1, 10.6, 10.8], "range": [0.7, 0.5, 0.5], "range_without_RPBE": [0.3, 0.2, 0.2]}}}, "in_rev-vdW-DF2": {"apart": {"RhO(CH2CHCH2)*": "Rh to 3 Rh; O to 2 Rh", "Rh(CH2CHCH2)*": "Rh to 3 Rh", "O*": "O to 3 Rh"}, "along_the_path": {"before": {"eV_against_the_top_on_the_structures_mesh": -0.08, "parting_Rh1–O10_Å": 2.2, "bonded": "Rh to 3 Rh; O to 3 Rh"}, "top": {"eV_against_the_top_on_the_structures_mesh": 0.0, "parting_Rh1–O10_Å": 2.77, "bonded": "Rh to 3 Rh; O to 3 Rh"}, "after": {"eV_against_the_top_on_the_structures_mesh": -0.2, "parting_Rh1–O10_Å": 3.65, "bonded": "Rh to 4 Rh; O to 3 Rh"}}, "at_the_top": {"bonds_to_the_slab_Å": {"Rh1–Rh(s)": [2.49, 2.64, 2.71], "O10–Rh(s)": [2.01, 2.02, 2.02]}, "own_bonds_Å": {"Rh1–C2": 2.11, "Rh1–C5": 2.12, "C2–C5": 1.43, "Rh1–C7": 2.14, "C5–C7": 1.42}, "bader_charge_e": -0.5, "bader_charges_e": {"Rh1": 0.28, "C2": -0.09, "C5": -0.05, "C7": -0.11, "O10": -0.78}, "work_function_eV": {"clean": 5.43, "with_it": 4.67}, "d_band_centre_of_the_bonded_atoms_when_clean_eV": -1.77, "largest_move_of_a_slab_atom_Å": 0.09, "wavenumbers_cm-1": "23i 44 59 76 107 148 298 330 352 370 406 457 516 683 729 884 895 921 942 998 1171 1201 1367 1441 1462 2990 3005 3059 3071 3108", "structure_Å": "Rh1 0.00 0.00 2.12; C2 1.20 -1.32 3.24; H3 0.48 -1.95 3.77; H4 1.99 -1.87 2.73; C5 1.45 0.02 3.67; H6 2.39 0.52 3.43; C7 0.31 0.75 4.09; H8 -0.49 0.25 4.64; H9 0.37 1.83 4.22; O10 -1.54 2.16 1.33; Rh(s) 1.22 0.60 0.03; Rh(s) -0.21 -1.72 0.04; Rh(s) -1.55 0.58 0.07; Rh(s) -0.18 2.96 0.08; Rh(s) -2.91 2.96 0.09"}}, "run_times": ["a search for a fragment's poses with the learned potential PET-MAD (74 atoms): 271 s on 16 vCPUs (AMD EPYC).", "a search for a step's saddles with the learned potential PET-MAD (74 atoms): 821 s on 16 vCPUs (AMD EPYC).", "rev-vdW-DF2 search for a saddle and its ends in our DFT code, with the learned potential PET-MAD choosing the steps, 2 runs (74 atoms): 387 to 748 s each on 16 vCPUs (AMD EPYC).", "rev-vdW-DF2 relaxation of a slab in our DFT code (64 atoms): 27 s on 16 vCPUs (AMD EPYC).", "rev-vdW-DF2 single point on a slab in our DFT code, with a search for lower electronic states, 3 runs (64 to 74 atoms): 18 to 247 s each on 16 vCPUs (AMD EPYC).", "r²SCAN+rVV10 single point on a slab in our DFT code, with a search for lower electronic states, 2 runs (64 to 74 atoms): 101 to 136 s each on 16 vCPUs (AMD EPYC).", "optB88-vdW single point on a slab in our DFT code, with a search for lower electronic states, 2 runs (64 to 74 atoms): 40 to 47 s each on 16 vCPUs (AMD EPYC).", "RPBE single point on a slab in our DFT code, with a search for lower electronic states, 2 runs (64 to 74 atoms): 29 to 35 s each on 16 vCPUs (AMD EPYC).", "searches for saddles and their ends with a learned potential, and not DFT (74 atoms): 29 s on one shared H100.", "rev-vdW-DF2 force constants of an adsorbate by finite differences in our DFT code, 2 runs (74 atoms): 422 to 477 s each on 16 vCPUs (AMD EPYC)."]}